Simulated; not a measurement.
{"formula": "Na4CuAuP2", "space_group": "C2/m", "property": "band gap", "method": {"name": "HSE06, without phonons or spin–orbit coupling, but for the values that name the coupling", "program": "dft", "known_error": "In our tests on 80 compounds of Cu or Ag, HSE06 missed the measured gap by 0.35 eV on average, and was usually too narrow."}, "notes": ["The change that spin–orbit coupling makes to the gap is from HSE06 made self-consistent with it.", "Coordinates of k are in the reciprocal axes of the conventional cell."], "values": {"band_gap_eV": 1.06, "gap_type": "indirect", "valence_top_at": "zone-boundary point k = (0, 1, 0)", "conduction_bottom_at": "Γ", "least_direct_gap_eV": 1.14, "least_direct_gap_at": "zone-boundary point k = (0, 1, 0)", "band_gap_with_spin_orbit_eV": 0.99, "least_direct_gap_with_spin_orbit_eV": 1.1}, "structure": {"cell": {"a": 6.937, "b": 8.636, "c": 5.398, "beta": 91.29}, "sites": [["Na", "8j", 0.1442, 0.3247, 0.2511], ["Cu", "2a", 0, 0, 0], ["Au", "2c", 0, 0, 0.5], ["P", "4i", 0.271, 0, 0.2311]], "relaxed_in": "r²SCAN", "starting_structure": "a calculated one from the Open Quantum Materials Database"}, "ground_state": {"method": "r²SCAN", "program": "dft", "energy_above_hull_meV_per_atom": 0, "band_gap_eV": 0.7, "band_gap_with_spin_orbit_eV": 0.6, "magnetic_order": "none"}, "run_times": {"this_property": ["HSE06 single point with band energies, 2 runs (8 atoms, bands at 2 k-points): 8 s (3×3×3 k-mesh) and 25 s (108 k-points) on 16 vCPUs (Intel Xeon).", "HSE06+SOC single point with band energies (8 atoms, 3×3×3 k-mesh, bands at 2 k-points): 61 s on 16 vCPUs (Intel Xeon).", "Together these used 25 vCPU-minutes."]}}